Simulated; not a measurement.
{"reaction": "SbCl2(NiPr2) → SbCl2 + NiPr2", "what": "Loss of NiPr2 from dichloro(diisopropylamido)antimony as a radical, in the gas", "ligands": {"NiPr2": "diisopropylamido"}, "about": "Each species is calculated as one uncharged molecule in vacuum, in its lowest form found, whatever its form in a real solid, liquid or vapour. Molecules are chosen to fill series, and some have never been made.", "series": ["Loss of NiPr2 from MCl2(NiPr2) as a radical, in the gas", "Loss of X from SbCl2X as a radical, in the gas", "Loss of NiPr2 from Sb(NiPr2)Z2 as a radical, in the gas"], "method": {"program": "The DFT code, in Gaussian basis sets, with all electrons and scalar relativity (X2C).", "structures": "Shapes, conformers and spins were searched with the learned potential OrbMol-v2. The lowest few of each spin were then relaxed in PBE0-D3(BJ), which also gave the harmonic vibrations. That used x2c-TZVPPall on C and H, and the energies' basis on other atoms.", "energies": "Single points on those structures, each with a search for lower electronic states, in x2c-TZVPPall (quadruple zeta from K on) with added diffuse functions, and with no counterpoise correction. Open shells are unrestricted, and so is a singlet where that lowers it. Each species has the spin that is lowest in ωB97M-V, which is the main method. ωB97M(2) is a double hybrid.", "CCSD(T)": "On restricted Hartree–Fock orbitals, in x2c-TZVPPall, plus MP2's change on going to x2c-QZVPPall with added diffuse functions. Hf to Hg instead have cc-pwCVTZ-PP and cc-pwCVQZ-PP, with core potentials. The valence is correlated, with any shells just under it, and the rest is frozen. It isn't extrapolated to a complete basis.", "thermal_terms": "An ideal gas at 1 bar, of rigid rotors with PBE0-D3(BJ)'s unscaled harmonic vibrations. The entropy of modes under about 100 cm⁻¹ is damped by Grimme's formula. Only one conformer counts, so entropies and free energies of floppy molecules are rough. All the methods share these terms, and the spin–orbit shift.", "charges_and_bond_orders": "Intrinsic charges and spin populations come from the DFT code's own form of intrinsic atomic orbitals, and bond orders are Wiberg–Mayer indices in similar orbitals.", "spin_orbit_coupling": "Its shift is that of self-consistent two-component PBE0, in a triple-zeta basis with spin–orbit core potentials on heavy atoms. A light degenerate radical has its first-order lowering instead, and a free F, Cl or Br atom has its hydride's shift plus that lowering (an atom's from the DFT code's built-in PBE atom)."}, "check_against_measurements": "This reaction counts as unchecked, as the check had too few cases like it. On 36 measured main-group bond enthalpies (nearly all to H, halogens or alkyls, and none of them to Ga or In), ωB97M-V is off by a mean of 10 kJ/mol (3.1%), and passes the marks that were set beforehand.", "check_of_the_search": "Of 139 random reactions that were searched again, with 2.5 times the effort and other random starts, 0 of 263 species and 2 of 32 saddles came out over 4 kJ/mol lower. The largest fall in a barrier was 41 kJ/mol (13%). The reaction enthalpies moved by a mean of 0.1 kJ/mol (0.04%). That leaves out 1 whose repeat hadn't ended.", "products_less_reactants": {"enthalpy_at_298_K_kJ_per_mol": {"ωB97M-V": 232.0, "PBE0-D3(BJ)": 223.9, "r²SCAN-D4": 209.9, "ωB97M(2)": 243.9, "CCSD(T)": 239.2}, "agreement": "The 5 values agree on its sign. They span 34 kJ/mol, or 15% of ωB97M-V's.", "its_parts_kJ_per_mol": {"ωB97M-V electronic energy": 243.1, "spin–orbit shift": -1.5, "PBE0-D3(BJ) zero-point energy": -9.6, "heating to 298 K": 0.0}, "PBE0-D3(BJ)_entropy_at_298_K_J_per_mol_K": 198, "ωB97M-V_Gibbs_energy_at_1_bar_kJ_per_mol": {"298 K": 173, "500 K": 131, "700 K": 90}, "D3(BJ)_dispersion's_part_of_PBE0's_value_kJ_per_mol": 27.9}, "the_broken_bond_in_PBE0-D3(BJ)": {"ligand": "NiPr2", "distances_Å": {"Sb–N": 1.98}, "bond_order": 0.96, "relaxed_force_constant_N_per_m": 327, "ligand's_intrinsic_charge_e": -0.26, "ligand's_Bader_charge_e": -0.44, "electronic_energy_to_part_the_unrelaxed_fragments_kJ_per_mol": 257, "their_relaxation_afterwards_kJ_per_mol": {"the rest": -3, "the ligand": -21}}, "ceilings_on_the_rate": {"method": "A rough ceiling, as no path was searched: the equilibrium constant, times the rate at which the two products would rejoin if every collision of hard spheres 5 Å across did so, and at most kT/h. A barrier to rejoining, a change of spin or the need to line up makes the real rate lower, perhaps by powers of ten. It's the forward rate alone, in the high-pressure limit, so a small molecule at a reactor's pressure can be far slower, and a surface far faster. The rates aren't checked against measurements, and an error of 10 kJ/mol changes one 8-fold at 300 °C. The methods share their entropies, whose error can be tenfold too, and isn't in the spread.", "200 °C": {"log10_of_the_rate_per_s": {"ωB97M-V": -5.4, "PBE0-D3(BJ)": -4.5, "r²SCAN-D4": -3.0, "ωB97M(2)": -6.8, "CCSD(T)": -6.2}, "spread_across_methods_in_powers_of_ten": 3.7, "in_ωB97M-V": {"set_by": "the products' parting", "ΔH_kJ_per_mol": 230, "log10_of_the_prefactor_of_exp(−ΔH/RT)_per_s": 19.9}}, "300 °C": {"log10_of_the_rate_per_s": {"ωB97M-V": -1.0, "PBE0-D3(BJ)": -0.2, "r²SCAN-D4": 1.0, "ωB97M(2)": -2.1, "CCSD(T)": -1.6}, "spread_across_methods_in_powers_of_ten": 3.1, "in_ωB97M-V": {"set_by": "the products' parting", "ΔH_kJ_per_mol": 229, "log10_of_the_prefactor_of_exp(−ΔH/RT)_per_s": 19.9}}, "400 °C": {"log10_of_the_rate_per_s": {"ωB97M-V": 2.2, "PBE0-D3(BJ)": 2.8, "r²SCAN-D4": 3.9, "ωB97M(2)": 1.2, "CCSD(T)": 1.6}, "spread_across_methods_in_powers_of_ten": 2.6, "in_ωB97M-V": {"set_by": "the products' parting", "ΔH_kJ_per_mol": 227, "log10_of_the_prefactor_of_exp(−ΔH/RT)_per_s": 19.8}}}, "species": [{"species": "SbCl2(NiPr2)", "name": "dichloro(diisopropylamido)antimony", "formula": "C6H14Cl2NSb", "spin": "singlet", "starts_relaxed": {"by the learned potential": 32, "by DFT, until clearly higher": 1}, "in_PBE0-D3(BJ)": {"bonds_to_the_centre": [{"ligand": "Cl", "count": 2, "distances_Å": {"Sb–Cl": 2.363}, "bond_order": 0.8, "relaxed_force_constant_N_per_m": 177, "ligand's_intrinsic_charge_e": -0.4}, {"ligand": "NiPr2", "count": 1, "distances_Å": {"Sb–N": 1.98}, "bond_order": 0.96, "relaxed_force_constant_N_per_m": 327, "ligand's_intrinsic_charge_e": -0.26}], "angles_degrees": {"Cl–Sb–Cl": [94], "Cl–Sb–N": [97, 98]}, "centre's_charge_e": {"intrinsic": 1.06, "Bader": 1.6}, "dipole_moment_D": 3.89, "highest_filled_level_eV": -6.7, "orbital_gap_eV": 5.38, "zero_point_energy_kJ_per_mol": 517.4, "entropy_at_298_K_J_per_mol_K": 502, "strongest_harmonic_infrared_bands_[cm⁻¹,km/mol]": [[354, 54], [1224, 69], [3110, 68], [3123, 54], [3140, 64]], "atoms_Å": "Sb 0.000 0.000 0.000; Cl 0.075 -1.205 2.031; Cl -1.261 1.780 0.929; C -1.469 -0.103 -3.128; C -1.452 -1.340 -2.238; C -0.270 -2.241 -2.567; N -1.498 -1.005 -0.816; C -2.723 -1.289 -0.071; C -3.930 -0.552 -0.635; C -2.971 -2.787 0.046; H -2.319 0.537 -2.891; H -1.521 -0.377 -4.184; H -0.556 0.486 -2.989; H -2.363 -1.909 -2.446; H -0.282 -3.136 -1.943; H -0.288 -2.544 -3.616; H 0.679 -1.722 -2.397; H -2.558 -0.911 0.942; H -3.747 0.523 -0.656; H -4.169 -0.884 -1.648; H -4.808 -0.738 -0.014; H -3.853 -2.978 0.659; H -2.114 -3.278 0.508; H -3.146 -3.244 -0.931"}}, {"species": "SbCl2", "name": "antimony dichloride", "formula": "Cl2Sb", "spin": "doublet", "⟨S²⟩_in_ωB97M-V": 0.754, "starts_relaxed": {"by the learned potential": 8, "by DFT, until clearly higher": 3}, "in_PBE0-D3(BJ)": {"bonds_to_the_centre": [{"ligand": "Cl", "count": 2, "distances_Å": {"Sb–Cl": 2.336}, "bond_order": 0.94, "relaxed_force_constant_N_per_m": 220, "ligand's_intrinsic_charge_e": -0.35}], "angles_degrees": {"Cl–Sb–Cl": [98]}, "centre's_charge_e": {"intrinsic": 0.7, "Bader": 1.08}, "centre's_intrinsic_spin_population": 0.9, "dipole_moment_D": 2.43, "highest_filled_level_eV": -6.36, "orbital_gap_eV": 3.0, "zero_point_energy_kJ_per_mol": 5.2, "entropy_at_298_K_J_per_mol_K": 310, "strongest_harmonic_infrared_bands_[cm⁻¹,km/mol]": [[126, 2], [361, 79], [379, 32]], "atoms_Å": "Sb 0.000 0.000 0.000; Cl 1.176 -1.853 0.801; Cl -2.117 -0.566 0.812"}}, {"species": "NiPr2", "name": "diisopropylaminyl radical", "formula": "C6H14N", "smiles": "CC(C)[N]C(C)C", "spin": "doublet", "⟨S²⟩_in_ωB97M-V": 0.754}], "run_times": ["search over shapes, conformers and spins, with the learned potential OrbMol-v2, 3 runs (3 to 24 atoms): 16 to 162 s each on 4 vCPUs (AMD EPYC).", "PBE0-D3(BJ) relaxations and vibrations, in the DFT code (24 atoms): 213 s on 16 vCPUs (AMD EPYC).", "single points in four functionals, with PBE0's charges and bond orders, in the DFT code (24 atoms): 143 s on 16 vCPUs (AMD EPYC).", "PBE0-D3(BJ) relaxations and vibrations, in the DFT code (3 atoms): 115 s on 4 vCPUs (AMD EPYC).", "single points in four functionals, with PBE0's charges and bond orders, in the DFT code (3 atoms): 29 s on 4 vCPUs (AMD EPYC).", "PBE0-D3(BJ) relaxations and vibrations, in the DFT code (21 atoms): 71 s on 8 vCPUs (AMD EPYC).", "single points in four functionals, with PBE0's charges and bond orders, in the DFT code (21 atoms): 65 s on 8 vCPUs (AMD EPYC).", "PBE0 single points without and with spin–orbit coupling, in the DFT code, 2 runs (21 to 24 atoms): 30 to 93 s each on 8 vCPUs (AMD EPYC).", "CCSD(T) in a triple-zeta basis, and MP2 in a quadruple-zeta one, in the DFT code (24 atoms): 34 s on one H200.", "PBE0 single points without and with spin–orbit coupling, in the DFT code (3 atoms): 18 s on 4 vCPUs (AMD EPYC).", "CCSD(T) in a triple-zeta basis, and MP2 in a quadruple-zeta one, in the DFT code (3 atoms): 17 s on 8 vCPUs (AMD EPYC).", "CCSD(T) in a triple-zeta basis, and MP2 in a quadruple-zeta one, in the DFT code, in which at least one calculation stopped for want of memory (21 atoms): 104 s on 16 vCPUs (AMD EPYC).", "CCSD(T) in a triple-zeta basis, and MP2 in a quadruple-zeta one, in the DFT code (21 atoms): 586 s on 32 vCPUs (AMD EPYC).", "PBE0-D3(BJ) single points of the two unrelaxed fragments, in the DFT code (21 atoms): 10 s on 8 vCPUs (AMD EPYC)."]}